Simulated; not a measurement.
{"formula": "CsTi3Bi5", "space_group": "P6/mmm", "property": "the elastic constants, and the bulk, shear and Young's moduli", "method": {"name": "small strains, starting from the crystal as relaxed in PBE", "program": "our DFT code", "run_in": "PBE", "as_run": ["Our DFT code strained the relaxed crystal, in PBE."], "by_quantity": ["bulk modulus: PBE, Hill's mean"], "in_general": "The cell is strained slightly along each independent direction, its atoms are relaxed, and the elastic constants are read from the stresses, in the ground state's own method and magnetic order. The moduli are Hill's means for a dense polycrystal at 0 K. They say how a perfect crystal gives at first, and nothing of when it yields or breaks. Our DFT code, VASP or ABINIT gives the forces and stresses, and our own scripts fit the constants to them. Outside our DFT code they also relax the atoms, and they correct VASP's stress for its cutoff."}, "notes": ["Our DFT code strained the relaxed crystal, in PBE."], "caution": "Some of these results are doubtful; see the notes after them.", "values": {"bulk_modulus_in_GPa": 22, "shear_modulus_in_GPa": 12, "Young's_modulus_in_GPa": 31}, "structure": {"cell": {"a": 5.819, "c": 9.984}, "sites": [["Cs", "1a", 0, 0, 0], ["Ti", "3g", 0.5, 0, 0.5], ["Bi", "1b", 0, 0, 0.5], ["Bi", "4h", "1/3", "2/3", 0.2539]], "relaxed_in": "PBE", "starting_structure": "a calculated one from the Open Quantum Materials Database"}, "notes_on_the_results": {"notes": ["Elastic constants in GPa (atoms relaxed under strains of about 2%, x along a and y in the plane of a and b): C₁₁ = 74.6, C₁₂ = 31.8, C₁₃ = 9.4, C₃₃ = 15.5, C₄₄ = 7.0.", "A polycrystal, by Hill's mean: bulk modulus 22.2 GPa, shear modulus 12.4 GPa, Young's modulus 31.3 GPa, Poisson's ratio 0.26. The crystal is so anisotropic that the mean is only a rough guide, since Reuss's and Voigt's bounds put the bulk modulus between 14.8 and 29.5 GPa and the shear modulus between 10.0 and 14.7 GPa.", "A strain moves atoms by up to 0.07 Å, so a constant may depend on the strain's size."]}, "run_times": {"this_calculation": ["Our DFT code, PBE relaxation in a fixed cell for the elastic constants, 5 runs (9 atoms, 1,008 k-points): from 21 s (3 steps) to 2.2 min (4 steps) on 16 vCPUs (Intel Xeon), summing to 5.7 min.", "Our DFT code, PBE single point for the elastic constants (9 atoms, 1,008 k-points): 38 s on 4 vCPUs (Intel Xeon).", "Together these used 93 vCPU-minutes."]}}